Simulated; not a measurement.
{"fragment": "CpH", "formula": "C5H6", "abbreviations": {"CpH": "cyclopentadiene, C5H6"}, "face": "Ni(111)", "about": "Part of a network of reactions for the thermal atomic layer deposition of Ni on itself. The slab was cut from the crystal at rev-vdW-DF2's lattice (a = 3.497 Å), and is 6.1 Å thick, with its lowest 50% of atoms held. It's a magnet in rev-vdW-DF2, with up to 0.7 μB on an atom, and the learned potentials that proposed its structures take no spin. In rev-vdW-DF2's tests of this slab with Cl, CO and an adatom, a finer k-mesh than the energies' moved an energy of adsorption by up to 0.01 eV (0.8%), a wider cell (where the site was the same) by 0.007 eV (0.4%), and more held layers by 0.01 eV (0.6%), where the percentages are of those energies' mean size. r²SCAN+rVV10 makes the clean slab a stronger magnet than rev-vdW-DF2 does (0.81 μB an atom against 0.65), and can stand apart on it: counted from CH₄ and H₂, it puts a C atom 0.48 eV higher, against at most 0.13 on the pure metals without spin.", "method": "Plane-wave PAW DFT. rev-vdW-DF2 made the structures and vibrations, from starts that learned potentials proposed, and r²SCAN+rVV10, optB88-vdW and RPBE are single points on those structures. optB88-vdW is close kin to rev-vdW-DF2, so their agreement shows little, and RPBE has no dispersion, so it binds large fragments too weakly. A star marks what is adsorbed. Each fragment is alone in its cell on a clean face, where a film that grows is crowded and rough. Energies are electronic, with no zero-point energy unless they say so. The slab is Ni64, with its lowest 32 atoms held, in a cell of 0.85 nm² by 22.5 Å, with a dipole correction. Its k-mesh is 2×2 shifted for structures and 3×3 shifted for energies, which are extrapolated from a Gaussian smearing of 0.2 eV. Each energy had a search for lower electronic states. rev-vdW-DF2's also tested for a magnet, and the other methods have spin only where it found one. Free molecules and solids were relaxed in rev-vdW-DF2 too, in cells and meshes of their own, and each method has one cutoff for them and the slab. Atoms count as bonded within 1.22 times the sum of their covalent radii plus 0.1 Å, and hollows of different stacking aren't told apart. Wavenumbers are with the slab held still, so by the reduced mass the stretch of a bond to one of its atoms is too low, by up to about half where that atom is much the lighter.", "search": "The learned potential PET-MAD relaxed 112 starts, which were made by docking it at random sites. It then tried 96 changes to the lowest. Another learned potential relaxed 144 more starts. DFT relaxed 5 of the proposed structures.", "known_errors": ["Against 9 binding energies of H, O and small molecules on Ru, Rh and Ir, derived from measurements, the mean absolute error was 0.33 eV (29% of the mean size) in rev-vdW-DF2, 0.49 (43%) in r²SCAN+rVV10, 0.33 (29%) in optB88-vdW and 0.29 (25%) in RPBE. In rev-vdW-DF2, all of them were too strong. RPBE's error is mostly that of NH₃ and two alkanes, which it binds too weakly or not at all. In rev-vdW-DF2, 7 differences between them of over 0.2 eV (0.61 on average) were 25% off, and 100% had the right sign. So rev-vdW-DF2 missed our pass mark (0.2 eV and 25%, with differences under 50% off and 85% right in sign). Trends between faces are barely tested. No measured case had a halogen, a precursor or a large ligand, or was on Mo or a compound.", "A random 75 early fragments were searched again, about three times as hard and from another seed. In rev-vdW-DF2 that found a state over 0.1 eV lower (3% of a mean formation energy) in 6 of them, by at most 0.8 eV. The larger ones among them had had about 50 to 65 starts on PET-MAD, where later ones have 112."], "first_starts_that_became_something_else_on_PET-MAD": {"cyclo[CCH2CHCHCH]* + H*": 3, "cyclo[CCCH2CHCH]* + 2 H*": 2, "cyclo[CCHCH2CHCH]* + H*": 1}, "adsorption_energy_eV": {"reaction": "CpH(g) → CpH*", "rev-vdW-DF2": -1.73, "r²SCAN+rVV10": -1.86, "optB88-vdW": -1.64, "RPBE": -0.25, "range": "1.61 eV, 118% of their mean size (0.22 eV without RPBE)", "signs": "agree"}, "formation_energy_eV": {"reaction": "5 CH4(g) → CpH* + 7 H2(g)", "rev-vdW-DF2": 4.27, "r²SCAN+rVV10": 4.91, "optB88-vdW": 4.34, "RPBE": 6.25, "range": "1.98 eV, 40% of their mean size (0.64 eV without RPBE)", "signs": "agree"}, "desorption": {"about": "Whole, by detailed balance with an ideal gas, assuming that every collision sticks with no barrier, on 15 sites a nm². It may react sooner. The adsorbate's atoms vibrate harmonically on a rigid slab, with imaginary modes and those under 50 cm⁻¹ raised to that, which understates the entropy of what is loosely bound.", "°C": [200, 300, 400], "rev-vdW-DF2_zero_point_change_on_adsorbing_eV": -0.01, "free_energy_of_adsorption_at_10_Pa_eV": {"rev-vdW-DF2": [-0.43, -0.16, 0.11], "r²SCAN+rVV10": [-0.56, -0.29, -0.02], "optB88-vdW": [-0.34, -0.07, 0.2]}, "log10_rate_constant_per_s": {"rev-vdW-DF2": [-0.6, 2.6, 4.7], "r²SCAN+rVV10": [-1.9, 1.4, 3.8], "optB88-vdW": [0.4, 3.3, 5.4], "range": [2.3, 1.9, 1.6]}, "unbound_at_this_structure_or_too_weakly_bound_for_a_rate_in": ["RPBE"]}, "in_rev-vdW-DF2": {"bonded": "C to 1 Ni (×4)", "bonds_to_the_slab_Å": {"C1–Ni(s)": [2.11], "C3–Ni(s)": [2.04], "C5–Ni(s)": [1.99], "C10–Ni(s)": [2.02]}, "own_bonds_Å": {"C1–C3": 1.47, "C3–C5": 1.47, "C5–C7": 1.53, "C1–C10": 1.43, "C7–C10": 1.52}, "bader_charge_e": -0.24, "bader_charges_e": {"C1": -0.13, "C3": -0.13, "C5": -0.11, "C7": 0.03, "C10": -0.11}, "work_function_eV": {"clean": 5.33, "with_it": 4.27}, "d_band_centre_of_the_bonded_atoms_when_clean_eV": -1.46, "moment_of_the_cell_μB": {"clean": 41.45, "with_it": 40.12}, "largest_move_of_a_slab_atom_Å": 0.17, "wavenumbers_cm-1": "66 90 108 237 288 346 439 538 684 707 740 783 849 867 893 917 942 957 1009 1027 1074 1194 1217 1261 1306 1328 1406 2819 2832 3010 3020 3039 3065", "poses_and_their_eV_above_it_on_the_structures_mesh": [["C to 1 Ni (×4)", 0.0], ["C to 1 Ni (×4)", 0.02], ["C to 1 Ni (×5)", 0.16]], "structure_Å": "C1 0.00 0.00 1.99; H2 -0.82 -0.68 2.24; C3 1.41 -0.41 1.99; H4 1.73 -1.38 2.40; C5 2.23 0.79 2.09; H6 3.21 0.71 2.56; C7 1.30 1.92 2.55; H8 1.33 1.99 3.66; H9 1.57 2.93 2.18; C10 -0.07 1.43 2.13; H11 -0.98 1.92 2.49; Ni(s) -0.10 1.01 0.15; Ni(s) 1.25 -1.12 0.08; Ni(s) 2.50 0.98 0.12"}, "run_times": ["a search for a fragment's poses with the learned potential PET-MAD (75 atoms): 531 s on 16 vCPUs (Intel Xeon).", "relaxations with a learned potential, and not DFT (75 atoms): 17 s on one shared H100.", "rev-vdW-DF2 relaxation of a slab, 6 runs (64 to 75 atoms): 78 to 365 s each on 16 vCPUs (AMD EPYC, Intel Xeon).", "rev-vdW-DF2 single point on a slab, with a search for lower electronic states, 3 runs (64 to 75 atoms): 145 to 168 s each on 16 vCPUs (AMD EPYC, Intel Xeon).", "r²SCAN+rVV10 single point on a slab, with a search for lower electronic states, 2 runs (64 to 75 atoms): 550 to 1,072 s each on 16 vCPUs (Intel Xeon).", "optB88-vdW single point on a slab, with a search for lower electronic states, 2 runs (64 to 75 atoms): 142 to 158 s each on 16 vCPUs (AMD EPYC).", "RPBE single point on a slab, with a search for lower electronic states, 2 runs (64 to 75 atoms): 186 to 316 s each on 16 vCPUs (Intel Xeon).", "rev-vdW-DF2 force constants of an adsorbate by finite differences in the DFT code, 2 runs (75 atoms): 713 to 748 s each on 16 vCPUs (AMD EPYC, Intel Xeon)."]}